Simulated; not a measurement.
{"formula": "UFeGe", "space_group": "P2_1/m", "property": "relaxed structure and formation energy", "method": {"name": "r²SCAN", "program": "dft", "known_error": "On compounds of Pa to Cm in our tests, with or without rVV10, it missed over 50 measured formation enthalpies by 0.07 to 0.08 eV per atom and 147 volumes by 2.2% on average."}, "notes": ["The values with spin–orbit coupling rest on a further run, with no atom moved and the spins started along c. All the others leave it out. With Pa to Cm we haven't tested the coupling's effect on the formation energy against measurement, and it can differ much between functionals and between programs.", "The hull is built from a list of measured and predicted phases of these elements, in the same method. Most of those were relaxed by a learned potential and then loosely by DFT, which in a few left the potential's cell as it was.", "In our tests the cohesive energies of 22 transition metals missed by 0.4 eV per atom on average, and a compound carries its elements' errors in proportion.", "In our tests the cohesive energies of Th to Cm missed by up to 1 eV per atom.", "The states at the Fermi level are averaged over about 0.1 eV.", "A label such as U1 counts that element's sites, in the structure's order.", "r²SCAN puts the magnetic metals Cr, Fe and Co too low in energy beside many of their compounds, so one that has been made can seem unstable, most of all where that element is among its competing phases. In our tests, the formation energies of CoSb, Co₂P, Zr₂Co, HfCo₂, FeGe, FeSi and Cr₃Si lay about 0.1 to 0.2 eV per atom above measured ones, but those of Pt's alloys with Cr or Fe (CrPt₃, FePt, FePt₃ and Fe₃Pt) lay about as far below.", "A partly filled 5f shell has several states in r²SCAN, and a calculation can end in one that is up to 0.1 eV per atom above the lowest, with another gap and another ranking of the magnetic orders. In our tests, r²SCAN's volumes for metals with moments on uranium ran from 4% too small to 7% too large.", "The moments on uranium are the spins alone, without the orbital moment, which opposes the spin and is usually as large or larger. The real moments on uranium, and their order, may be quite different, and in many such metals they vanish.", "Uranium has no stable isotope, so this crystal is radioactive.", "DFT can miss strong correlation in the 5f bands of uranium, so the real states at the Fermi level may be quite different.", "r²SCAN can give a metal moments that are too large, or that the real one lacks, and can choose the wrong order."], "caution": "Some of these results are doubtful; see the notes after them.", "structure": {"cell": {"a": 6.89, "b": 4.445, "c": 7.06, "beta": 93.71}, "sites": [["U", "2e", 0.1893, 0.25, 0.4816], ["U", "2e", 0.2787, 0.25, 0.9664], ["Fe", "2e", 0.5408, 0.25, 0.6505], ["Fe", "2e", 0.9713, 0.25, 0.2654], ["Ge", "2e", 0.5994, 0.25, 0.2938], ["Ge", "2e", 0.8781, 0.25, 0.8045]], "relaxed_in": "r²SCAN", "before_relaxation": {"source": "a calculated one from the Materials Project", "space_group": "P2_1/m", "cell": {"a": 6.94, "b": 4.406, "c": 7.008, "beta": 94.08}, "sites": [["U", "2e", 0.1934, 0.25, 0.4812], ["U", "2e", 0.2801, 0.25, 0.9652], ["Fe", "2e", 0.5449, 0.25, 0.6492], ["Fe", "2e", 0.9617, 0.25, 0.2535], ["Ge", "2e", 0.5984, 0.25, 0.2926], ["Ge", "2e", 0.8796, 0.25, 0.8069]]}}, "values": {"formation_energy_eV_per_atom": -0.314, "energy_above_hull_meV_per_atom": 0, "cohesive_energy_eV_per_atom": 4.98, "band_gap_eV": 0.0, "states_at_fermi_level_per_eV_per_atom": 0.57, "unenhanced_sommerfeld_coefficient_mJ_per_K2_per_mol_of_atoms": 1.35, "density_g_per_cm3": 11.28, "volume_Å3_per_atom": 17.98, "magnetic_order": "antiferromagnetic", "kind_of_order_is_decided_in_this_method": false, "net_moment_μB_per_formula_unit": 0.0, "formation_energy_with_spin_orbit_eV_per_atom": -0.322, "band_gap_with_spin_orbit_eV": 0.0, "states_at_fermi_level_with_spin_orbit_per_eV_per_atom": 0.65, "dimensions_of_bonding": 3, "is_polar": false, "nearest_neighbours_Å": {"U–Fe": 2.07, "Fe–Ge": 2.47, "U–Ge": 2.92}, "neighbours": {"U1": "6 Fe (1 at 2.07, 1 at 2.63 and 4 at 3.08 to 3.10 Å, the nearest two 160° apart), 6 Ge at 3.02 to 3.23 Å and 4 U (1 at 3.44, 2 at 3.45 and 1 at 3.73 Å)", "U2": "6 Ge at 2.92 to 3.09 Å, 4 Fe (1 at 2.96, 1 at 3.09 and 2 at 3.20 Å) and 4 U (1 at 3.44, 1 at 3.73 and 2 at 3.78 Å) [2 more Fe at 3.66 Å]", "Fe1": "4 Ge (2 at 2.47, 1 at 2.50 and 1 at 2.58 Å) and 4 U (1 at 2.63, 1 at 2.96 and 2 at 3.08 Å)", "Fe2": "6 U (1 at 2.07 and 5 at 3.09 to 3.20 Å) and 3 Ge (2 at 2.52 and 1 at 2.58 Å)", "Ge1": "4 Fe (2 at 2.47 and 2 at 2.58 Å) and 6 U at 3.04 to 3.20 Å", "Ge2": "3 Fe (1 at 2.50 and 2 at 2.52 Å) and 6 U at 2.92 to 3.23 Å"}, "shortest_distances_of_other_pairs_Å": {"Fe–Fe": 3.1, "Ge–Ge": 3.84}, "lowest_mixture_of_other_formulas": [{"formula": "U3Fe4Ge4", "space_group": "Immm", "share_of_atoms": 0.458, "formation_energy_eV_per_atom": -0.287, "structure_is_from": "the Materials Project"}, {"formula": "U5Ge4", "space_group": "P6_3/mcm", "share_of_atoms": 0.375, "formation_energy_eV_per_atom": -0.385, "structure_is_from": "the Materials Project"}, {"formula": "Fe", "share_of_atoms": 0.167}], "energy_above_that_mixture_meV_per_atom": -38}, "measured": ["Measurements find no magnetic order, down to 0.4 K, by heat capacity, on a pressed powder (Adamska et al., Journal of Alloys and Compounds, 2011).", "The measured Sommerfeld coefficient is about 12 mJ/K² per mole of formula units, from 2 to 7 K, from the heat capacity, on a pressed powder (Adamska et al., Journal of Alloys and Compounds, 2011)."], "notes_on_the_results": {"notes": ["DFT reaches this structure both by itself and after a learned potential has taken the relaxation's first steps. No distortion of lower symmetry was looked for, except any that an order of spins or orbitals brings, so the crystal may be unstable against one.", "The formation energy is relative to α-U, ferromagnetic bcc Fe and diamond Ge.", "Another structure of this formula, one built by analogy with a form of UNiGe, in space group Pnma, lies 50 meV per atom above the crystal.", "Not all of this formula's structures in our list were calculated, and another may lie nearer to the crystal in energy than the one that is 50 meV per atom higher.", "The magnetic order is undecided, since the lowest states are too close to rank with confidence.", "In its magnetic order, a distortion strains the crystal by up to 1.3% and shifts atoms by up to 0.05 Å, which is averaged out in the structure that is given."]}, "run_times": {"relaxation_and_ground_state": ["r²SCAN single point, 5 runs (12 atoms): from 74 s (216 k-points, light settings) to 6.4 min (48 k-points, spin-polarised) on 4 vCPUs (AMD EPYC), summing to 13 min.", "r²SCAN single point, 116 runs (spin-polarised): from 35 s (12 atoms, 216 k-points, light settings) to 12 min (24 atoms, 216 k-points) on 16 vCPUs (AMD EPYC), summing to 4.6 h.", "r²SCAN relaxation, 14 runs (spin-polarised): from 3.8 min (12 atoms, 72 k-points, 9 steps) to 26 min (12 atoms, 168 k-points, 16 steps) on 16 vCPUs (AMD EPYC), summing to 2.6 h.", "r²SCAN single point with band energies (24 atoms, 216 k-points, bands at 260 k-points, spin-polarised): 7.5 min on 16 vCPUs (AMD EPYC).", "r²SCAN single point with density of states (24 atoms, 48 k-points, 384-point k-mesh for the density of states, spin-polarised): 5.3 min on 16 vCPUs (AMD EPYC).", "r²SCAN+SOC single point with density of states (24 atoms, 48 k-points, 384-point k-mesh for the density of states): 61 min on 16 vCPUs (AMD EPYC).", "Together these used 137 vCPU-hours."]}}